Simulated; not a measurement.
{"formula": "SnSe2", "space_group": "P-3m1", "property": "point defect", "of": {"defect": "Se vacancy"}, "method": {"name": "HSE06 supercell at one k-point, with the atoms held where r²SCAN+rVV10 left them after a search in PBEsol, and corrected for its size", "program": "VASP 6.6.1, with our DFT code for the band gap and the permittivities, and pydefect 0.10.1 for the correction", "known_error": "Seven anion vacancies' levels were 0.5 eV from measured ones on average."}, "notes": ["Charges from +2 to 0 were calculated, in a supercell of 54 atoms whose images lie 11.5 Å apart. There, at one mean-value k-point, away from Γ, VASP relaxed eight defect structures with PBEsol, and then, with r²SCAN+rVV10, the best at each charge that the defect held. A relaxation stops, often at its first step in the second functional, once it is predicted to gain under 4 meV more in the first or 8 meV in the second, and that gain is counted. One that runs out of steps may have up to 50 meV left. The size correction (after Kumagai and Oba) uses a static permittivity of 8 to 21 by axis."], "caution": "Some of these results are doubtful; see the notes after them.", "structure": {"cell": {"a": 3.825, "c": 6.232}, "sites": [["Sn", "1a", 0, 0, 0], ["Se", "2d", "1/3", "2/3", 0.2529]], "relaxed_in": "r²SCAN+rVV10", "starting_structure": "a measured one from the Crystallography Open Database"}, "values": {"host_band_gap_eV": 1.3, "stable_charges": [2, 0], "further_charges_may_be_stable": true, "transition_levels": [{"charges": "+2/0", "above_valence_band_eV": 0.89, "below_conduction_band_eV": 0.41}]}, "ground_state": {"method": "r²SCAN+rVV10", "program": "our DFT code", "energy_above_hull_meV_per_atom": 0, "magnetic_order": "none"}, "notes_on_the_results": {"notes": ["VASP then ran HSE06 on three of the defect's structures and on the perfect cell, with the atoms held. Those are the states that were stable in r²SCAN or might become so, and the hybrid hasn't tested any other charge. The valence-band top is the perfect cell's highest level, moved by r²SCAN's step from its k-point to the true top, and the gap of 1.3 eV is HSE06's by our DFT code. These values leave out spin–orbit coupling, which narrows the ground state's gap by 0.03 eV.", "As the Fermi level rises through the gap, the defect's charge goes from +2 to 0. (+2/0) lies 0.89 eV above the valence-band top and 0.41 eV below the conduction-band bottom. It takes more than one electron at once, but there the charge +1 lies 0.05 eV higher, so near that a negative U isn't shown. No negative state was found to be stable in the gap.", "Counting from the valence-band top, the study from r²SCAN+rVV10's energies, in the same gap, has (+2/+1) at 0.81 eV; (+1/0) at 0.85 eV.", "At a charge of +2, its 3 nearest Sn (at first 2.71 Å away) move about 0.25 Å outwards. At a charge of 0, its 3 nearest Sn (at first 2.71 Å away) move by up to 0.4 Å outwards and 0.4 Å inwards.", "No run was made at a negative charge, since the search stops where PBEsol shows no level of the defect's own for more electrons, so such a state isn't ruled out.", "The remaining notes are on the crystal's structure and ground state.", "At its size, the gap in r²SCAN+rVV10 is typically 20 to 40% too narrow, by our tests, and can be under half the real one."]}, "run_times": {"this_property": ["Our DFT code, r²SCAN single point, 2 runs (3 atoms): 4 s (144 k-points) and 5 s (576 k-points) on 4 vCPUs (AMD EPYC).", "Our DFT code, r²SCAN single point with band energies, 4 runs (3 atoms): from 4 s (320 k-points, bands at 36 k-points) to 6 s (320 k-points, bands at 192 k-points) on 4 vCPUs (AMD EPYC), summing to 19 s.", "Our DFT code, HSE06 single point with band energies (3 atoms, 240 k-points, bands at 5 k-points): 42 s on 16 vCPUs (AMD EPYC).", "Our DFT code, r²SCAN DFPT Γ-point phonons, permittivity and Born charges with their ground state (3 atoms, 320 k-points, 320-point k-mesh for the density and further k-points of its own for the field's response): 48 s on 4 vCPUs (AMD EPYC).", "pydefect, finite-size charge corrections, 8 runs: 2 to 3 s each on 4 vCPUs (AMD EPYC), summing to 17 s.", "Its runs, timed or not, include those on the perfect crystal, and the semilocal search for the defect's structures."]}}